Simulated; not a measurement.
{"formula": "ErAuSn", "space_group": "F-43m", "property": "surface energy and band edges", "of": {"face": "(3 1 1)", "terminations": ["Au, with Sn at 0.50 Å beneath it as cut", "Er, with Sn at 1.00 Å beneath it as cut"]}, "method": {"name": "r²SCAN on a slab", "program": "our DFT code"}, "notes": ["The cut breaks 13.7 Er–Sn (3.32 Å), 8.2 Au–Sn (2.87 Å) and 8.2 Er–Au (2.87 Å) bonds per nm², for the two new faces together.", "The slab's two sides differ, so its energy and stress are their means, and any pair of numbers is in the order of the terminations.", "The slab is bare and stoichiometric. A learned potential (PET-OMat) chose its cut.", "The values leave out spin–orbit coupling.", "The remaining notes are on the crystal's structure and ground state.", "Er is calculated as trivalent, with its 4f electrons held in the core, so their moment and levels are left out. Its PAW file is pslibrary's, regenerated with an added f projector that was set by agreement with VASP.", "In an intermetallic compound, boride, carbide or silicide of a transition metal, the gap in r²SCAN can be too wide as well as too narrow.", "With spin–orbit coupling a gap in r²SCAN is usually too narrow, so it needn't be nearer the real one than the gap without.", "The ground state's values with spin–orbit coupling are our DFT code's without it, plus the changes that VASP finds in r²SCAN, since our DFT code can't add it with our PAW files that hold 4f electrons in the core."], "caution": "Some of these results are doubtful; see the notes after them.", "values": {"mean_surface_energy_J_per_m2": null, "ionisation_energy_eV": null, "electron_affinity_eV": null}, "structure": {"cell": {"a": 6.639}, "sites": [["Er", "4a", 0, 0, 0], ["Au", "4c", 0.25, 0.25, 0.25], ["Sn", "4b", 0.5, 0.5, 0.5]], "relaxed_in": "r²SCAN", "starting_structure": "a measured one from the Crystallography Open Database", "slab": {"atoms": 33, "thickness_A": 22.0, "surface_cell": {"a": 4.69, "b": 8.13, "gamma": 106.8}}}, "ground_state": {"method": "r²SCAN", "program": "our DFT code", "energy_above_hull_meV_per_atom": 0, "magnetic_order_without_4f_moments": "none"}, "notes_on_the_results": {"notes": ["As cut, the slab seems to have an electric field inside, from a polar cut or from charge that passes between its sides, and it wasn't relaxed. Another termination of this face needn't have one. Such a field tilts a slab's levels, and makes its energy depend on its thickness. So its figures are unreliable, and none is given as a value."], "on_the_method": {"known_error": "None applies, since it gives no value."}}, "run_times": {"this_property": ["The learned potential PET-OMat, first guess at the structure, which DFT may not use (3 atoms): 8 s on 4 vCPUs (AMD EPYC).", "The learned potential PET-OMat, screening and relaxations of candidate slabs, 4 runs (at most 128 atoms): from 27 s (1 face) to 1.7 min (8 faces) on 16 vCPUs (AMD EPYC), summing to 3.8 min.", "Our DFT code, r²SCAN single point, 13 runs: from 10 s (3 atoms, 324 k-points) to 94 s (3 atoms, 3,024 k-points) on 4 vCPUs (AMD EPYC), summing to 8.7 min.", "Our DFT code, r²SCAN single point, 14 runs: from 27 s (30 atoms, 25 k-points, cell with vacuum) to 7.8 min (66 atoms, 48 k-points, cell with vacuum) on 16 vCPUs (AMD EPYC), summing to 29 min.", "Our DFT code, r²SCAN relaxation in a fixed cell, 8 runs (cell with vacuum): from 31 s (30 atoms, 16 k-points, 5 steps) to 3.7 min (66 atoms, 24 k-points, 4 steps) on 16 vCPUs (AMD EPYC), summing to 11 min.", "Our DFT code, r²SCAN single point with band energies (42 atoms, 25 k-points, bands at 16 k-points, cell with vacuum): 44 s on 16 vCPUs (AMD EPYC).", "Our DFT code, r²SCAN single point with band energies (3 atoms, 6×6×6 k-mesh, bands at 1 k-point): 5 s on 4 vCPUs (AMD EPYC).", "Our DFT code, HSE06 single point, 3 runs: from 9 s (3 atoms, 6×6×6 k-mesh) to 21 min (21 atoms, 20 k-points, cell with vacuum) on 16 vCPUs (AMD EPYC), summing to 34 min.", "Our DFT code, HSE06 single point (48 atoms, 10 k-points, cell with vacuum): 76 min on 32 vCPUs (AMD EPYC).", "Together these used 62 vCPU-hours.", "These runs were for 6 cuts of its faces together."]}}